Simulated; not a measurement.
{"formula": "CsK3O2", "space_group": "Pn-3m", "property": "band gap", "method": {"name": "HSE06, without phonons or spin–orbit coupling, but for the values that name the coupling", "program": "dft", "known_error": "In our tests on 150 semiconductors to which it gave 1 to 4 eV, HSE06 missed the measured gap by 0.3 eV on average, and was up to about 1 eV too narrow in ionic ones."}, "values": {"band_gap_eV": 2.73, "gap_type": "direct", "valence_top_at": "Γ", "conduction_bottom_at": "Γ", "least_direct_gap_eV": 2.73, "band_gap_with_spin_orbit_eV": 2.69}, "structure": {"origin_choice": 2, "cell": {"a": 6.561}, "sites": [["Cs", "2a", 0.25, 0.25, 0.25], ["K", "6d", 0.25, 0.75, 0.75], ["O", "4b", 0, 0, 0]], "relaxed_in": "r²SCAN+rVV10", "starting_structure": "a calculated one from the Alexandria database"}, "ground_state": {"method": "r²SCAN+rVV10", "program": "dft", "energy_above_hull_meV_per_atom": 58, "band_gap_eV": 1.76, "magnetic_order": "none"}, "notes_on_the_results": {"notes": ["The gap with spin–orbit coupling is HSE06's, less the 0.04 eV that the coupling takes from the gap in r²SCAN on this structure."]}, "run_times": {"this_property": ["HSE06 single point (12 atoms, 32 k-points): 17 s on 16 vCPUs (Intel Xeon).", "r²SCAN single point, 2 runs (12 atoms): 7 s (32 k-points) and 17 s (128 k-points) on 4 vCPUs (Intel Xeon).", "r²SCAN single point with band energies, 2 runs (12 atoms, 32 k-points): 7 s (bands at 2 k-points) and 16 s (bands at 19 k-points) on 4 vCPUs (Intel Xeon).", "r²SCAN+SOC single point with band energies (12 atoms, 32 k-points, with a search for the band edges over many further k-points): 9 s on 16 vCPUs (Intel Xeon).", "Together these used 10 vCPU-minutes.", "Of these, the runs added for a study of the band edges with spin–orbit coupling (methods run: r²SCAN, r²SCAN+SOC) used 5.5 vCPU-minutes.", "A calculation may also rest on runs that weren't added for it."]}}